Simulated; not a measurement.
{"formula": "Zr2MnRh", "space_group": "P4/mmm", "property": "magnetic ground state among collinear orders", "method": {"name": "r²SCAN", "program": "dft", "known_error": "On metals of V to Ni other than oxides and halides in our tests, it told rightly whether a magnet has a net moment or is an antiferromagnet in 82 of 96, made strong magnets' net moments 14% too large on average, and gave moments to 13 of 22 that have no magnetic order. Its competing phases and elements may have used any of our builds. Put on one zero, their energies agreed within 0.13 meV per atom in nine of ten, but about one magnetic run in fifty ended in another state."}, "notes": ["The moments are spins alone, and a site's is that within a sphere whose radius is about 0.4 of its atom's shortest bond.", "The polarisation is averaged over about 0.1 eV.", "Moments that are too large can reverse the polarisation's sign, as they do in iron.", "In our tests r²SCAN made most magnetic metals' net moments too large, a few by over half. A weak moment can be several times too large, and even a large one may not be real."], "caution": "Some of these results are doubtful; see the notes after them.", "values": {"magnetic_order": "ferromagnetic", "kind_of_order_is_decided_in_this_method": true, "net_moment_μB_per_formula_unit": 1.89, "magnetisation_T": 0.31, "site_moments_μB": {"Zr": -0.41, "Mn": 3.33, "Rh": -0.04}, "spin_polarisation_at_fermi_level_percent": 7, "list_of_orders": [{"order": "parallel spins", "energy_meV_per_magnetic_atom": 0}, {"order": "spins opposed in none of the Mn–Mn pairs at 3.24 Å, none at 4.59 Å and half at 6.81 Å", "energy_meV_per_magnetic_atom": 13.6}, {"order": "spins opposed in none of the Mn–Mn pairs at 3.24 Å, none at 4.59 Å and all at 6.81 Å", "energy_meV_per_magnetic_atom": 23}, {"order": "spins opposed in half of the Mn–Mn pairs at 3.24 Å, all at 4.59 Å and none at 6.81 Å", "energy_meV_per_magnetic_atom": 273}, {"order": "spins opposed in all of the Mn–Mn pairs at 3.24 Å, none at 4.59 Å and none at 6.81 Å", "energy_meV_per_magnetic_atom": 467}]}, "structure": {"cell": {"a": 3.252, "c": 6.781}, "sites": [["Zr", "2g", 0, 0, 0.2541], ["Mn", "1c", 0.5, 0.5, 0], ["Rh", "1d", 0.5, 0.5, 0.5]], "relaxed_in": "r²SCAN", "starting_structure": "a calculated one from the Alexandria database"}, "ground_state": {"method": "r²SCAN", "program": "dft", "energy_above_hull_meV_per_atom": 61}, "notes_on_the_results": {"notes": ["By their coarse meshes of k-points, the list's energies can be several meV off.", "The opposed moments on Zr are too small to count in the order's name, and over 0.5 μB they would make it ferrimagnetic.", "This is the lowest state found from nine collinear starts. The list's distances and energies, per Mn, are from rougher runs with fewer k-points, on the structure relaxed from parallel spins. With the two compared states relaxed and with the full k-points, the best other state (spins opposed in none of the pairs at 3.24 Å, none at 4.59 Å and all at 6.81 Å) lies 8.6 meV per Mn higher. The list leaves out further states, from +299 up.", "The best other state, which lay at +23 meV per Mn in the rougher runs, has relaxed into a structure that differs from the ground state's by a strain of up to 3.5%. A start with parallel spins that is relaxed from there reaches no clearly lower form."]}}